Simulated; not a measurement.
{"formula": "YVO4", "space_group": "I4_1/amd", "property": "relaxed structure and ground state", "method": {"name": "rev-vdW-DF2", "program": "VASP 6.6.1", "in_general": "The crystal is relaxed with density functional theory in VASP, a plane-wave PAW code, using rev-vdW-DF2, a nonlocal van der Waals functional, with spin. DFT starts from a learned potential's guess (PET-MAD or PET-OMat) where that lies near the starting structure, and from the starting structure too where the guess goes far. A few collinear magnetic orders are tried wherever a moment survives, and the relaxation keeps the starting symmetry unless such an order lowers it. All this is at 0 K, for perfectly ordered crystals, without zero-point energy, spin–orbit coupling or a Hubbard U. VASP gives the energies, forces and stresses, and our own optimiser moves the atoms and the cell, with the stress corrected for the finite cutoff."}, "structure": {"origin_choice": 2, "cell": {"a": 7.141, "c": 6.293}, "sites": [["Y", "4a", 0, 0.75, 0.125], ["V", "4b", 0, 0.25, 0.375], ["O", "16h", 0, 0.0652, 0.2008]], "relaxed_in": "rev-vdW-DF2", "starting_structure": "a measured one from the Crystallography Open Database", "before_relaxation": {"space_group": "I4_1/amd", "origin_choice": 2, "cell": {"a": 7.118, "c": 6.289}, "sites": [["Y", "4a", 0, 0.75, 0.125], ["V", "4b", 0, 0.25, 0.375], ["O", "16h", 0, 0.0658, 0.2008]]}}, "values": {"volume_Å3_per_atom": 13.37, "density_g_per_cm3": 4.22, "formation_energy_eV_per_atom": -3.206, "band_gap_eV": 2.88, "least_direct_gap_eV": 2.88, "magnetic_order": "none"}, "measured": ["Measured at an unlisted temperature: a = 7.118 Å and c = 6.289 Å (Chakoumakos et al., Journal of Solid State Chemistry, 1994; COD 9009764). The relaxed volume is 0.7% larger. In the measured cell, the relaxed fractional coordinates put every atom within 0.01 Å of its measured place."], "notes_on_the_results": {"notes": ["Relaxed YVO₄: space group I4_1/amd, 12 atoms in the primitive cell, 13.37 Å³ per atom, 4.22 g/cm³", "Neighbours: Y has 8 O (4 at 2.30 and 4 at 2.44 Å) [distorted YO₈ triangular dodecahedron]. V has 4 O at 1.72 Å [VO₄ tetrahedron, angles 101 to 114°]. O has 1 V at 1.72 Å and 2 Y at 2.30 and 2.44 Å. The shortest Y–V distance is 3.15 Å, Y–Y 3.90 Å and V–V 3.90 Å.", "Formation energy: −3.206 eV per atom, from hcp Y (space group P6_3/mmc), bcc V (space group Im-3m) and O₂ molecules.", "Magnetism: no moments survive from a start with parallel spins.", "Band gap (rev-vdW-DF2): 2.88 eV, direct, at Γ."]}, "run_times": {"this_calculation": ["VASP, rev-vdW-DF2 single point, 2 runs (12 atoms): 51 s (3×3×3 k-mesh, spin-polarised, light settings) and 2.3 min (5×5×5 k-mesh) on 16 vCPUs.", "The learned potential PET-OMat, finite-difference Hessian to precondition DFT's relaxation (12 atoms): 14 s on 4 vCPUs (Intel Xeon).", "VASP, rev-vdW-DF2 relaxation (12 atoms, 3×3×3 k-mesh, 3 steps): 1.9 min on 16 vCPUs (AMD EPYC).", "VASP, rev-vdW-DF2 single point with band energies (12 atoms, 4×4×4 k-mesh, bands at 79 k-points): 3.4 min on 16 vCPUs (AMD EPYC).", "Together these used 2.3 vCPU-hours."]}}